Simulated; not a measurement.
{"material": "amorphous SiO₂/largely crystalline HfO₂ with an oxide layer of Ho", "family": "dipole layers between amorphous silica and largely crystalline hafnia", "design": {"dopant": "Ho", "codopant": null, "share": 50}, "added_cations_1e14_per_cm2": {"Ho": 7.26}, "method": "Learned potentials made this structure. NEP89 quenched the two films, and PET-MAD relaxed them, and then, with every mass set to 25 u, melted the middle of the stack at 5000 K, held it at 3200 K for 4.5 ps, cooled it to 1400 K in 9 ps and then to 100 K, and relaxed it. r²SCAN in our DFT code at 500 eV (PAW, Γ point, dipole correction) then relaxed it for up to 12 steps, towards 0.12 eV/Å. Atoms tagged 0 stayed where the potentials put them, and those tagged 2 moved as one body. The undoped stacks' and crystalline oxides' values were calculated beforehand in our DFT code, with the same PAW files. A threshold shift is the vacuum step of a blank, which is the same stack with a layer of HfO₂, less this stack's. The learned potential is poor for open 4f shells, so it melted Y in place of Ho, and only the DFT relaxation tells the two apart. There Ho is trivalent, with its 4f electrons held in the core, so their levels are left out of the gap.", "check_against_measurements": "This method missed its check: for six elements, differences between mean shifts were 0.32 V off, where 0.25 was allowed and predicting no change gives 0.44. That supports a large change's direction, and not its size. The other quantities are unchecked. No measured shift was compared for Ho.", "limits": "There is no silicon channel, gate metal or fixed charge, and the layer was put at the interface by hand. The potentials have no explicit long-range electrostatics. PET-MAD's energies favour large dipoles more than r²SCAN's do, so it probably exaggerates differences between layers. The slab's free faces can set its gap. The melt's height is fixed by an assumed volume for each oxide, which the added thickness mostly repeats.", "note": "This is one small glass. Its step scatters from glass to glass by 0.6 to 1.2 V, depending on the layer, so only the mean of many is a prediction. A state's shares are as our DFT code divides it among the atoms, and another division would give other shares.", "caution": "Some of these results are doubtful; see the notes after them.", "zero_of_the_shifts": "The blank only adds HfO₂ to HfO₂, which should shift nothing, yet its vacuum step lies 0.26 ± 0.05 V from that of the stack with no layer, for an unknown cause. So the zero of these shifts is unsure by about that much, and those from the blank were mostly more negative than the measured ones.", "threshold_shift_of_all_cells_V": {"mean": -0.288, "standard_error": 0.065, "cells": 128, "mean_from_the_stack_with_no_layer": -0.023}, "r2SCAN": {"vacuum_step_hafnia_less_silica_eV": -1.056, "slab_gap_eV": 4.357, "highest_filled_state_shares": {"Si": 0.01, "O": 0.94, "Hf": 0.01, "Ho": 0.04}, "lowest_empty_state_shares": {"Si": 0.0, "O": 0.4, "Hf": 0.59, "Ho": 0.0}, "threshold_shift_V": -0.965, "largest_force_left_eV_per_angstrom": 0.099, "dopants": {"Ho": {"effective_coordination_number": 5.63, "oxygen_bond_angstrom": 2.27, "share_of_its_oxygens_on_Si": 0.42, "share_of_its_oxygens_on_Hf": 0.61}}, "Si_O_Si_bridges": 43, "oxygens_on_one_Si": 10, "O_O_bonds": 0}, "structure_from_the_learned_potentials": {"cell_angstrom": [10.5, 10.5, 29.0], "elements": "Si O O Si O O Si O O O O O O O O O O O Si Si O Si O O O O Si Si O O Si O O Si Si O Si O Si Si O O O O Si Si O O O O O O O Si Si O O O Si Si Si O O Si O O O Si O O O Si O Hf Hf O Hf O O O Hf O O Hf O O O O O O Hf Hf Hf O O O O Hf O Hf Hf O O Hf Hf O O Hf O Hf Hf O Hf O Hf O Hf O O O O O Hf O O Hf O O O Hf O O O O O O O O O O O Hf O Hf Ho O O O Ho Ho O O O Ho Ho O O Ho O O Ho O O Ho", "tags": "11011001011100100110111101100100010001010000011110010010001101101000101011122212211221222112121122221112122112222112111122112212112121122122111211111111111111111111", "positions_angstrom": [[5.551, 10.024, 10.922], [3.332, 6.815, 9.674], [6.627, 9.704, 5.372], [10.15, 3.139, 12.255], [6.986, 3.962, 12.45], [6.718, 4.893, 7.566], [4.509, 2.993, 8.279], [5.868, 2.959, 9.181], [7.6, 8.615, 7.664], [9.551, 2.244, 13.419], [7.56, 6.491, 12.066], [6.823, 10.118, 9.914], [5.556, 5.339, 5.229], [1.045, 4.351, 5.89], [4.254, 9.92, 9.91], [8.348, 3.036, 8.229], [1.243, 9.675, 5.503], [7.675, 4.748, 10.071], [1.745, 8.956, 12.298], [0.204, 8.68, 6.28], [0.491, 0.661, 9.222], [7.954, 4.939, 11.681], [5.477, 0.557, 12.117], [1.142, 9.137, 10.728], [4.457, 6.346, 7.348], [1.255, 3.256, 12.65], [3.429, 6.45, 11.243], [7.862, 9.688, 6.449], [9.864, 2.401, 6.192], [2.786, 10.079, 12.93], [4.021, 10.445, 8.389], [7.293, 3.114, 5.781], [2.915, 6.08, 5.256], [0.779, 2.212, 9.608], [3.371, 5.82, 8.411], [4.822, 3.277, 6.7], [7.117, 3.914, 8.81], [6.879, 7.547, 9.838], [1.555, 5.878, 6.145], [6.318, 7.181, 11.31], [3.652, 4.265, 8.829], [3.831, 10.454, 5.268], [1.917, 5.953, 7.726], [3.85, 1.557, 8.478], [6.113, 4.17, 6.227], [2.539, 3.448, 11.656], [5.697, 8.618, 11.854], [7.025, 1.281, 14.695], [2.68, 5.042, 11.447], [1.891, 1.73, 6.121], [5.171, 9.845, 7.407], [2.19, 2.531, 10.373], [8.015, 0.734, 6.938], [0.844, 2.901, 6.626], [7.569, 10.345, 15.254], [9.223, 9.119, 5.771], [2.683, 10.059, 7.553], [0.941, 3.118, 8.239], [0.207, 9.559, 9.424], [7.662, 8.86, 9.273], [2.395, 0.167, 6.066], [2.841, 7.644, 12.174], [9.184, 3.975, 16.342], [8.362, 2.306, 6.758], [9.173, 9.131, 9.81], [4.749, 7.971, 5.35], [0.517, 7.113, 5.888], [4.431, 6.442, 5.734], [9.493, 4.641, 12.124], [0.293, 8.938, 7.887], [10.133, 2.603, 10.696], [5.069, 9.499, 5.808], [4.84, 8.642, 18.021], [6.131, 2.034, 19.615], [5.756, 1.704, 16.344], [3.608, 9.071, 21.952], [4.725, 7.323, 22.24], [6.09, 0.32, 23.713], [2.21, 5.305, 17.735], [3.606, 5.576, 21.952], [4.723, 0.322, 22.238], [10.203, 5.477, 18.213], [2.229, 9.101, 17.489], [7.388, 9.065, 23.341], [3.608, 2.074, 21.95], [10.218, 7.3, 20.08], [8.858, 5.569, 21.952], [6.134, 2.066, 21.754], [8.532, 0.316, 23.763], [4.717, 5.548, 18.038], [9.136, 7.268, 18.251], [2.14, 9.07, 23.345], [1.118, 5.609, 19.655], [3.284, 3.824, 23.764], [2.098, 2.384, 17.858], [4.822, 3.791, 20.036], [8.532, 3.814, 23.762], [4.722, 3.825, 22.238], [8.537, 7.318, 23.769], [7.385, 2.065, 23.339], [2.839, 0.507, 17.356], [2.185, 3.86, 19.94], [2.234, 7.323, 19.362], [2.137, 2.072, 23.34], [3.213, 7.261, 17.323], [0.841, 3.822, 23.714], [8.859, 9.065, 21.952], [1.141, 9.104, 19.545], [4.603, 2.002, 18.018], [9.976, 7.317, 22.244], [9.972, 3.817, 22.239], [0.888, 9.061, 21.761], [7.388, 5.566, 23.341], [10.225, 0.313, 20.108], [5.916, 9.195, 19.65], [3.289, 7.324, 23.771], [0.884, 2.07, 19.579], [7.595, 5.846, 18.292], [4.836, 0.348, 20.144], [5.339, 7.284, 20.194], [6.136, 9.064, 21.757], [6.096, 7.318, 23.714], [3.46, 3.832, 18.422], [9.914, 2.058, 18.089], [6.091, 3.82, 23.712], [2.137, 5.573, 23.344], [2.141, 0.354, 19.353], [0.884, 2.066, 21.756], [7.316, 3.754, 19.798], [8.773, 3.833, 18.33], [6.135, 5.568, 21.756], [10.245, 9.06, 18.085], [0.885, 5.566, 21.758], [10.129, 3.775, 20.055], [1.78, 7.113, 15.909], [3.283, 0.324, 23.763], [8.857, 2.065, 21.948], [4.206, 0.378, 15.746], [0.846, 7.317, 23.719], [0.842, 0.322, 23.714], [7.564, 8.518, 18.55], [6.063, 5.474, 19.578], [1.461, 0.649, 15.843], [9.973, 0.316, 22.239], [0.502, 5.338, 16.108], [9.424, 7.274, 16.291], [6.84, 10.327, 16.759], [4.784, 2.874, 15.084], [10.054, 2.156, 15.548], [5.831, 2.448, 13.1], [7.262, 0.381, 19.73], [3.732, 2.847, 12.533], [5.024, 6.218, 11.511], [6.351, 7.99, 16.603], [0.496, 8.894, 15.623], [6.827, 9.068, 14.6], [4.47, 7.685, 15.606], [4.536, 9.164, 13.942], [1.312, 3.453, 15.309], [0.656, 8.696, 13.44], [2.692, 2.09, 14.426], [7.205, 2.331, 17.714], [9.141, 10.421, 15.634], [8.74, 0.18, 18.266]]}, "structure_after_r2SCAN": {"cell_angstrom": [10.5, 10.5, 29.0], "elements": "Si O O Si O O Si O O O O O O O O O O O Si Si O Si O O O O Si Si O O Si O O Si Si O Si O Si Si O O O O Si Si O O O O O O O Si Si O O O Si Si Si O O Si O O O Si O O O Si O Hf Hf O Hf O O O Hf O O Hf O O O O O O Hf Hf Hf O O O O Hf O Hf Hf O O Hf Hf O O Hf O Hf Hf O Hf O Hf O Hf O O O O O Hf O O Hf O O O Hf O O O O O O O O O O O Hf O Hf Ho O O O Ho Ho O O O Ho Ho O O Ho O O Ho O O Ho", "tags": "11011001011100100110111101100100010001010000011110010010001101101000101011122212211221222112121122221112122112222112111122112212112121122122111211111111111111111111", "positions_angstrom": [[5.451, 9.949, 10.858], [3.31, 6.789, 9.686], [6.627, 9.704, 5.372], [9.987, 2.985, 12.161], [6.747, 3.899, 12.482], [6.718, 4.893, 7.566], [4.509, 2.993, 8.279], [5.87, 2.951, 9.162], [7.6, 8.615, 7.664], [9.402, 1.878, 13.132], [7.461, 6.415, 12.109], [6.743, 10.059, 9.885], [5.556, 5.339, 5.229], [1.045, 4.351, 5.89], [4.162, 9.825, 9.862], [8.348, 3.036, 8.229], [1.243, 9.675, 5.503], [7.614, 4.702, 10.122], [1.548, 8.842, 12.189], [0.204, 8.68, 6.28], [0.439, 0.646, 9.206], [7.781, 4.837, 11.753], [5.27, 0.526, 11.978], [1.084, 9.037, 10.621], [4.457, 6.346, 7.348], [1.066, 3.209, 12.577], [3.377, 6.383, 11.238], [7.862, 9.688, 6.449], [9.864, 2.401, 6.192], [2.472, 10.036, 12.846], [4.021, 10.445, 8.389], [7.293, 3.114, 5.781], [2.915, 6.08, 5.256], [0.72, 2.199, 9.572], [3.371, 5.82, 8.411], [4.822, 3.277, 6.7], [7.117, 3.914, 8.81], [6.888, 7.482, 9.846], [1.555, 5.878, 6.145], [6.263, 7.121, 11.298], [3.652, 4.265, 8.829], [3.831, 10.454, 5.268], [1.917, 5.953, 7.726], [3.85, 1.557, 8.478], [6.113, 4.17, 6.227], [2.394, 3.414, 11.664], [5.577, 8.55, 11.763], [6.675, 0.759, 14.432], [2.58, 5.01, 11.47], [1.891, 1.73, 6.121], [5.171, 9.845, 7.407], [2.109, 2.496, 10.364], [8.015, 0.734, 6.938], [0.844, 2.901, 6.626], [7.179, 9.787, 14.944], [9.223, 9.119, 5.771], [2.683, 10.059, 7.553], [0.941, 3.118, 8.239], [0.142, 9.552, 9.388], [7.62, 8.823, 9.272], [2.395, 0.167, 6.066], [2.798, 7.622, 12.144], [8.754, 3.328, 15.959], [8.362, 2.306, 6.758], [9.119, 9.138, 9.795], [4.749, 7.971, 5.35], [0.517, 7.113, 5.888], [4.431, 6.442, 5.734], [9.288, 4.467, 12.246], [0.293, 8.938, 7.887], [10.017, 2.638, 10.561], [5.069, 9.499, 5.808], [4.368, 8.074, 17.62], [5.657, 1.419, 19.264], [5.355, 1.091, 16.078], [3.071, 8.446, 21.551], [4.188, 6.698, 21.84], [5.553, -0.305, 23.312], [1.715, 4.684, 17.364], [3.07, 4.952, 21.552], [4.186, -0.303, 21.837], [9.718, 4.862, 17.801], [1.757, 8.468, 17.121], [6.852, 8.44, 22.941], [3.071, 1.449, 21.55], [9.706, 6.676, 19.683], [8.321, 4.944, 21.552], [5.598, 1.441, 21.354], [7.996, -0.309, 23.363], [4.222, 4.951, 17.628], [8.65, 6.646, 17.84], [1.603, 8.445, 22.945], [0.616, 4.985, 19.263], [2.747, 3.199, 23.364], [1.663, 1.728, 17.543], [4.317, 3.198, 19.64], [7.996, 3.189, 23.362], [4.186, 3.2, 21.838], [8.001, 6.693, 23.369], [6.848, 1.44, 22.938], [2.414, -0.137, 17.049], [1.684, 3.248, 19.562], [1.732, 6.699, 18.982], [1.6, 1.447, 22.94], [2.747, 6.639, 16.945], [0.304, 3.197, 23.314], [8.323, 8.44, 21.551], [0.629, 8.465, 19.18], [4.164, 1.38, 17.697], [9.44, 6.692, 21.843], [9.436, 3.192, 21.838], [0.352, 8.436, 21.36], [6.851, 4.942, 22.941], [9.702, -0.309, 19.717], [5.431, 8.581, 19.261], [2.752, 6.699, 23.371], [0.401, 1.44, 19.202], [7.093, 5.239, 17.869], [4.33, -0.28, 19.743], [4.82, 6.666, 19.784], [5.599, 8.439, 21.356], [5.559, 6.693, 23.314], [2.965, 3.217, 18.044], [9.47, 1.43, 17.7], [5.554, 3.196, 23.312], [1.6, 4.948, 22.944], [1.628, -0.295, 19.006], [0.348, 1.441, 21.356], [6.816, 3.169, 19.408], [8.296, 3.214, 17.944], [5.599, 4.942, 21.356], [9.763, 8.446, 17.701], [0.349, 4.941, 21.358], [9.619, 3.156, 19.654], [1.32, 6.488, 15.549], [2.747, -0.302, 23.362], [8.32, 1.44, 21.548], [3.799, -0.166, 15.416], [0.309, 6.692, 23.319], [0.305, -0.303, 23.313], [7.081, 7.901, 18.175], [5.56, 4.871, 19.171], [1.066, 0.034, 15.56], [9.437, -0.309, 21.838], [0.062, 4.702, 15.725], [8.955, 6.696, 15.901], [6.422, 9.713, 16.432], [4.443, 2.39, 14.946], [9.736, 1.525, 15.259], [5.619, 2.3, 13.052], [6.77, -0.237, 19.363], [3.544, 2.74, 12.527], [4.967, 6.15, 11.513], [5.919, 7.39, 16.236], [0.084, 8.319, 15.383], [6.412, 8.516, 14.299], [4.029, 7.178, 15.24], [4.163, 8.768, 13.758], [0.97, 2.808, 15.108], [0.441, 8.398, 13.228], [2.42, 1.536, 14.15], [6.802, 1.685, 17.405], [8.748, 9.84, 15.316], [8.269, -0.43, 17.916]]}, "notes_on_the_results": {"known_limit": "Where our DFT code holds a lanthanide's 4f shell in the core, it uses pslibrary's PAW files with an added f projector. That projector was set by agreement with VASP, so a repeat in VASP isn't wholly independent. "}, "run_times": ["melt and quench of 2 cells with the learned potential PET-MAD, 64 runs (164 atoms): 2,412 to 5,199 s each on 4 vCPUs (AMD EPYC, Intel Xeon).", "r²SCAN relaxation in our DFT code, 128 runs (164 atoms): 117 to 1,041 s each on 16 vCPUs (AMD EPYC, Intel Xeon).", "HSE06 single point in our DFT code, 4 runs (164 atoms): 493 to 879 s each on 16 vCPUs (AMD EPYC, Intel Xeon)."]}